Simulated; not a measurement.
{"formula": "Li3Dy2HoSe6", "space_group": "C2/m", "property": "orbital make-up of the electronic states", "method": {"name": "r²SCAN, with Löwdin's projections of the states", "program": "our DFT code", "known_error": "In our tests on 61 crystals, our DFT code and VASP agreed within 0.05 eV on a centre and 1 point on a share nine times in ten, but another choice of orbitals often changes a share by 10 to 60% of itself, and typically moves a centre by 0.1 eV, or by 0.3 for an early metal's d and 0.7 for a metal's p."}, "notes": ["Our DFT code projects the states on free atoms' orbitals, made orthogonal by Löwdin's method, and our own script averages over energy, so counts and shares are approximate.", "A shell's centre is the mean energy of the middle 80% of its filled states, over all its element's atoms, and its marks are the means around their 10% and 90% points. Its count includes its share of the bonds, so a formally empty shell has one too.", "Energies are from the valence-band top, and states are counted down to −17 eV. A shell may have gaps between its marks, so its centre is a mean and needn't be a level. Weight in a distant band can pull a mark far out, and the centre too.", "The shares of the highest filled and the lowest empty state are means over any states that are degenerate with them. Those within 0.3 eV can differ, since a flatter band nearby can outweigh that state.", "The rest of the states lies in shells that aren't named, such as most elements' outer s, or in no orbital, as between the atoms. Most metals' empty p shells aren't projected on, so their neighbours' counts and shares take in part of that weight.", "The d shells of Dy and Ho are wide enough to take in part of the neighbours' states, so their weight in the filled states can be too high.", "These states are calculated without spin–orbit coupling, which would split Se 4p.", "The remaining notes are on the crystal's structure and ground state.", "Dy and Ho are calculated as trivalent, with their 4f electrons held in the core, so those moments and levels are left out. Their PAW files are pslibrary's, regenerated with an added f projector that was set by agreement with VASP.", "The gap in r²SCAN is typically 20 to 30% too narrow, by our tests."], "structure": {"cell": {"a": 7.011, "b": 12.142, "c": 6.894, "beta": 109.82}, "sites": [["Li", "2a", 0, 0, 0], ["Li", "4g", 0, 0.334, 0], ["Dy", "4h", 0, 0.1667, 0.5], ["Ho", "2d", 0, 0.5, 0.5], ["Se", "4i", 0.2514, 0, 0.7508], ["Se", "8j", 0.2501, 0.1661, 0.2489]], "relaxed_in": "r²SCAN", "starting_structure": "a calculated one from the Alexandria database"}, "values": {"filled_shells": {"Dy 5d": {"electrons_per_atom": 1.8, "centre_eV": null, "lower_mark_eV": null, "upper_mark_eV": -1.2}, "Ho 5d": {"electrons_per_atom": 1.8, "centre_eV": null, "lower_mark_eV": null, "upper_mark_eV": -1.2}, "Se 4p": {"electrons_per_atom": 4.9, "centre_eV": -1.89, "lower_mark_eV": -3.2, "upper_mark_eV": -0.7}}, "shares_within_0.3_eV_of_the_valence_band_top_percent": {"Se 4p": 96, "Dy 5d": 1, "Ho 5d": 1, "the rest": 2}, "shares_within_0.3_eV_of_the_conduction_band_bottom_percent": {"Dy 5d": 56, "Ho 5d": 26, "Se 4p": 10, "the rest": 8}, "shares_of_the_highest_filled_state_percent": {"Se 4p": 98, "the rest": 2}, "shares_of_the_lowest_empty_state_percent": {"Dy 5d": 57, "Ho 5d": 27, "Se 4p": 8, "the rest": 8}}, "ground_state": {"method": "r²SCAN", "program": "our DFT code", "energy_above_hull_meV_per_atom": 0, "magnetic_order_without_4f_moments": "none"}, "notes_on_the_results": {"notes": ["Part of Dy 5d lies far down, among the s bands, which pull its lower mark down to −11.1 eV, and can pull its centre too, which comes out at −3.03 eV, so neither is given as a value.", "Part of Ho 5d lies far down, among the s bands, which pull its lower mark down to −11.2 eV, and can pull its centre too, which comes out at −3.05 eV, so neither is given as a value."]}, "run_times": {"this_property": ["Our DFT code, r²SCAN single point with density of states (12 atoms, 100 k-points, 900-point k-mesh for the density of states): 18 s on 16 vCPUs (AMD EPYC)."]}}